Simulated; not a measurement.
{"material": "amorphous SiO₂/largely crystalline HfO₂ with an oxide layer of 75% Sr and 25% Ga", "family": "dipole layers between amorphous silica and largely crystalline hafnia", "design": {"dopant": "Sr", "codopant": "Ga", "share": 25}, "added_cations_1e14_per_cm2": {"Ga": 1.81, "Sr": 5.44}, "method": "Learned potentials made this structure. NEP89 quenched the two films, and PET-MAD relaxed them, and then, with every mass set to 25 u, melted the middle of the stack at 5000 K, held it at 3200 K for 4.5 ps, cooled it to 1400 K in 9 ps and then to 100 K, and relaxed it. r²SCAN at 500 eV (PAW, Γ point, dipole correction) then relaxed it for up to 12 steps, towards 0.12 eV/Å. Atoms tagged 0 stayed where the potentials put them, and those tagged 2 moved as one body. The undoped stacks' and crystalline oxides' values were calculated beforehand in the DFT code, with the same PAW files. A threshold shift is the vacuum step of a blank, which is the same stack with a layer of HfO₂, less this stack's.", "check_against_measurements": "This method missed its check: for six elements, differences between mean shifts were 0.32 V off, where 0.25 was allowed and predicting no change gives 0.44. That supports a large change's direction, and not its size. The other quantities are unchecked. No measured shift was compared for Ga. Measured with Sr alone, in other stacks: the most negative of five caps of unknown dose (Kirsch et al., Applied Physics Letters, 2008), whose shifts were 0.25 to 0.6 V in size (Sivasubramani et al., VLSI Symposium 2007).", "limits": "There is no silicon channel, gate metal or fixed charge, and the layer was put at the interface by hand. The potentials have no explicit long-range electrostatics. PET-MAD's energies favour large dipoles more than r²SCAN's do, so it probably exaggerates differences between layers. The slab's free faces can set its gap. The melt's height is fixed by an assumed volume for each oxide, which the added thickness mostly repeats.", "note": "This is one small glass. Its step scatters from glass to glass by 0.6 to 1.2 V, depending on the layer, so only the mean of many is a prediction. A state's shares are as the DFT code divides it among the atoms, and another division would give other shares.", "zero_of_the_shifts": "The blank only adds HfO₂ to HfO₂, which should shift nothing, yet its vacuum step lies 0.26 ± 0.05 V from that of the stack with no layer, for an unknown cause. So the zero of these shifts is unsure by about that much, and those from the blank were mostly more negative than the measured ones.", "threshold_shift_of_all_cells_V": {"mean": -0.777, "standard_error": 0.074, "cells": 128, "mean_from_the_stack_with_no_layer": -0.512}, "r2SCAN": {"vacuum_step_hafnia_less_silica_eV": -1.129, "slab_gap_eV": 4.261, "highest_filled_state_shares": {"Si": 0.0, "O": 0.94, "Hf": 0.05, "Sr": 0.0, "Ga": 0.0}, "lowest_empty_state_shares": {"Si": 0.0, "O": 0.39, "Hf": 0.6, "Sr": 0.0, "Ga": 0.0}, "threshold_shift_V": -0.666, "largest_force_left_eV_per_angstrom": 0.154, "dopants": {"Ga": {"effective_coordination_number": 4.6, "oxygen_bond_angstrom": 1.926, "share_of_its_oxygens_on_Si": 0.1, "share_of_its_oxygens_on_Hf": 0.9}, "Sr": {"effective_coordination_number": 4.94, "oxygen_bond_angstrom": 2.53, "share_of_its_oxygens_on_Si": 0.68, "share_of_its_oxygens_on_Hf": 0.4}}, "Si_O_Si_bridges": 42, "oxygens_on_one_Si": 12, "O_O_bonds": 0}, "structure_from_the_learned_potentials": {"cell_angstrom": [10.5, 10.5, 29.0], "elements": "Si O O Si O O Si O O O O O O O O O O O Si Si O Si O O O O Si Si O O Si O O Si Si O Si O Si Si O O O O Si Si O O O O O O O Si Si O O O Si Si Si O O Si O O O Si O O O Si O O O O Hf O O O O Hf O O O O Hf O O O O O O Hf O Hf O O Hf O O O O Hf Hf Hf Hf Hf O Hf Hf Hf Hf O Hf Hf Hf O Hf O O O O Hf O Hf O O O O O O O O O O Hf O O Hf O Hf O O Sr Sr Ga Sr O O O O O O O O Sr O Ga Sr Sr", "tags": "00100110100011011001000010011011101100100111100001101101110010010111010111121121111211222212122221221222112121112122112211122111221212221122211211111111111111111", "positions_angstrom": [[9.808, 4.388, 6.164], [6.827, 3.411, 7.958], [5.684, 1.48, 14.758], [0.954, 9.727, 6.612], [6.502, 7.398, 5.616], [5.134, 6.931, 9.845], [2.878, 4.464, 9.331], [2.878, 5.903, 8.52], [7.956, 7.314, 9.993], [0.759, 0.532, 5.626], [5.803, 4.938, 6.168], [9.678, 7.114, 7.619], [1.7, 3.701, 13.395], [2.956, 2.116, 11.62], [9.866, 4.404, 7.779], [3.079, 8.273, 9.59], [9.676, 9.543, 12.094], [4.779, 7.23, 7.453], [6.358, 0.833, 6.6], [9.641, 0.321, 11.168], [8.28, 4.0, 5.77], [10.03, 7.358, 6.056], [0.396, 3.266, 5.671], [7.738, 0.859, 7.498], [6.484, 4.89, 10.149], [0.888, 8.255, 5.93], [6.811, 3.658, 6.361], [6.548, 6.487, 10.421], [2.678, 10.096, 11.493], [4.859, 0.7, 7.316], [10.325, 4.286, 9.331], [6.442, 9.218, 13.245], [4.457, 8.518, 11.884], [3.263, 0.778, 7.75], [5.933, 3.606, 9.294], [4.05, 3.763, 13.393], [3.914, 7.117, 8.796], [10.159, 9.804, 7.634], [8.111, 2.868, 11.13], [6.037, 6.415, 6.811], [4.265, 3.652, 8.777], [6.781, 2.2, 17.059], [6.561, 2.49, 10.411], [1.439, 3.724, 9.211], [5.58, 7.915, 12.9], [0.844, 1.93, 6.476], [7.196, 6.24, 7.969], [6.655, 10.052, 5.618], [10.175, 5.834, 5.49], [0.616, 1.048, 10.85], [3.086, 4.646, 10.985], [2.39, 1.992, 7.039], [1.9, 7.577, 11.992], [2.216, 0.93, 10.751], [7.415, 8.677, 6.013], [6.498, 6.803, 12.008], [10.311, 5.594, 10.193], [3.02, 0.964, 9.34], [9.21, 0.554, 8.145], [8.287, 7.394, 8.388], [2.886, 3.629, 12.216], [6.299, 2.237, 5.755], [8.869, 8.301, 5.368], [2.942, 8.48, 11.251], [10.222, 1.77, 7.676], [8.002, 3.822, 12.405], [9.227, 3.215, 9.998], [2.898, 3.426, 14.647], [7.6, 8.695, 7.655], [8.966, 0.191, 9.688], [2.43, 9.941, 7.28], [6.966, 1.187, 15.801], [8.593, 3.216, 18.701], [8.525, 6.616, 14.221], [6.484, 5.55, 19.916], [6.381, 9.048, 23.62], [6.698, 4.128, 17.943], [2.853, 0.178, 19.936], [2.882, 9.051, 23.622], [0.93, 2.933, 18.16], [1.227, 8.064, 17.863], [9.973, 9.286, 18.019], [3.884, 2.256, 17.551], [4.627, 6.646, 21.618], [8.193, 10.395, 18.209], [2.928, 1.869, 14.977], [4.625, 2.648, 23.194], [9.879, 6.61, 23.579], [1.129, 9.37, 21.809], [2.879, 3.796, 23.632], [9.75, 4.535, 16.054], [6.376, 1.355, 23.565], [4.749, 4.938, 18.104], [2.879, 10.485, 22.089], [1.121, 1.4, 21.609], [6.381, 10.486, 22.092], [4.625, 1.395, 21.608], [9.886, 0.67, 19.957], [9.88, 10.49, 22.095], [9.881, 9.053, 23.627], [9.965, 5.494, 19.904], [4.63, 9.368, 21.803], [8.129, 1.399, 21.613], [4.631, 7.902, 23.199], [1.247, 1.435, 19.479], [7.962, 1.47, 19.489], [1.126, 2.648, 23.199], [2.879, 4.04, 18.162], [6.374, 3.797, 23.622], [1.233, 6.819, 19.49], [8.108, 6.856, 19.542], [10.076, 4.418, 18.009], [8.132, 7.902, 23.2], [6.508, 8.001, 19.015], [6.377, 5.236, 22.098], [2.878, 5.237, 22.104], [4.624, 6.652, 19.365], [2.921, 2.763, 19.786], [1.13, 7.904, 23.204], [9.877, 1.357, 23.57], [6.904, 4.804, 16.03], [2.912, 5.435, 19.895], [6.177, 2.749, 19.496], [9.879, 5.24, 22.105], [8.132, 6.648, 21.617], [2.87, 9.25, 18.248], [9.78, 8.077, 19.594], [8.27, 5.731, 17.886], [8.13, 4.122, 21.812], [8.133, 9.371, 21.807], [1.35, 5.47, 17.945], [2.879, 6.609, 23.575], [4.981, 7.04, 14.086], [2.875, 1.355, 23.56], [1.128, 4.123, 21.817], [6.382, 6.606, 23.57], [4.23, 0.789, 16.172], [3.158, 9.658, 16.158], [4.624, 4.119, 21.807], [8.127, 2.65, 23.199], [9.876, 3.799, 23.631], [4.581, 1.545, 19.48], [6.339, 0.231, 19.979], [1.125, 6.651, 21.621], [9.63, 2.984, 14.154], [5.365, 0.662, 12.451], [8.467, 5.948, 15.897], [8.459, 9.116, 14.492], [2.886, 4.441, 15.867], [1.138, 0.072, 17.997], [2.918, 7.959, 19.868], [4.663, 10.426, 18.152], [8.394, 1.122, 15.092], [8.649, 1.464, 11.851], [6.337, 10.209, 16.308], [9.116, 8.204, 16.672], [6.312, 4.974, 13.749], [4.124, 7.637, 17.715], [6.432, 9.653, 18.172], [10.054, 7.078, 11.937], [3.179, 7.106, 15.618]]}, "structure_after_r2SCAN": {"cell_angstrom": [10.5, 10.5, 29.0], "elements": "Si O O Si O O Si O O O O O O O O O O O Si Si O Si O O O O Si Si O O Si O O Si Si O Si O Si Si O O O O Si Si O O O O O O O Si Si O O O Si Si Si O O Si O O O Si O O O Si O O O O Hf O O O O Hf O O O O Hf O O O O O O Hf O Hf O O Hf O O O O Hf Hf Hf Hf Hf O Hf Hf Hf Hf O Hf Hf Hf O Hf O O O O Hf O Hf O O O O O O O O O O Hf O O Hf O Hf O O Sr Sr Ga Sr O O O O O O O O Sr O Ga Sr Sr", "tags": "00100110100011011001000010011011101100100111100001101101110010010111010111121121111211222212122221221222112121112122112211122111221212221122211211111111111111111", "positions_angstrom": [[9.808, 4.388, 6.164], [6.827, 3.411, 7.958], [6.542, 1.749, 14.58], [0.954, 9.727, 6.612], [6.502, 7.398, 5.616], [5.142, 6.939, 9.845], [2.879, 4.457, 9.287], [2.878, 5.903, 8.52], [7.992, 7.313, 9.98], [0.759, 0.532, 5.626], [5.803, 4.938, 6.168], [9.678, 7.114, 7.619], [2.171, 3.701, 13.435], [3.115, 2.09, 11.547], [9.866, 4.404, 7.779], [3.109, 8.28, 9.6], [9.855, 9.63, 12.0], [4.779, 7.23, 7.453], [6.358, 0.833, 6.6], [9.72, 0.438, 11.134], [8.28, 4.0, 5.77], [10.03, 7.358, 6.056], [0.396, 3.266, 5.671], [7.738, 0.859, 7.498], [6.49, 4.912, 10.133], [0.888, 8.255, 5.93], [6.811, 3.658, 6.361], [6.568, 6.508, 10.41], [2.523, 10.046, 11.461], [4.859, 0.7, 7.316], [10.374, 4.266, 9.306], [6.675, 9.363, 13.095], [4.584, 8.714, 11.845], [3.263, 0.778, 7.75], [5.935, 3.629, 9.29], [4.518, 3.757, 13.054], [3.914, 7.117, 8.796], [10.159, 9.804, 7.634], [8.152, 2.933, 11.095], [6.037, 6.415, 6.811], [4.265, 3.652, 8.777], [7.676, 2.198, 16.97], [6.593, 2.528, 10.398], [1.465, 3.688, 9.141], [5.737, 8.088, 12.834], [0.844, 1.93, 6.476], [7.196, 6.24, 7.969], [6.655, 10.052, 5.618], [10.175, 5.834, 5.49], [0.664, 1.22, 10.834], [3.106, 4.667, 10.911], [2.39, 1.992, 7.039], [2.16, 7.496, 12.073], [2.256, 0.936, 10.746], [7.415, 8.677, 6.013], [6.561, 6.887, 11.972], [10.417, 5.558, 10.184], [3.052, 0.932, 9.333], [9.21, 0.554, 8.145], [8.287, 7.394, 8.388], [3.165, 3.611, 12.105], [6.299, 2.237, 5.755], [8.869, 8.301, 5.368], [3.055, 8.507, 11.27], [10.222, 1.77, 7.676], [8.09, 3.94, 12.318], [9.263, 3.211, 9.95], [3.544, 3.426, 14.447], [7.6, 8.695, 7.655], [9.009, 0.212, 9.685], [2.43, 9.941, 7.28], [7.824, 1.367, 15.577], [9.565, 3.386, 18.303], [8.991, 6.762, 13.956], [7.424, 5.722, 19.556], [7.323, 9.233, 23.245], [7.648, 4.276, 17.679], [3.783, 0.366, 19.566], [3.825, 9.236, 23.247], [1.859, 3.136, 17.817], [2.136, 8.212, 17.475], [10.896, 9.406, 17.568], [4.785, 2.381, 17.238], [5.57, 6.831, 21.243], [9.153, 10.481, 17.826], [3.748, 1.87, 14.707], [5.568, 2.833, 22.819], [10.821, 6.794, 23.204], [2.071, 9.555, 21.434], [3.821, 3.981, 23.256], [10.82, 5.042, 15.721], [7.319, 1.54, 23.19], [5.699, 5.072, 17.742], [3.822, 10.67, 21.713], [2.064, 1.585, 21.234], [7.323, 10.671, 21.717], [5.567, 1.58, 21.233], [10.81, 0.878, 19.588], [10.823, 10.675, 21.72], [10.823, 9.238, 23.252], [10.903, 5.687, 19.518], [5.572, 9.553, 21.428], [9.072, 1.584, 21.238], [5.573, 8.087, 22.823], [2.176, 1.61, 19.109], [8.916, 1.636, 19.076], [2.069, 2.833, 22.824], [3.815, 4.192, 17.845], [7.316, 3.982, 23.246], [2.174, 6.998, 19.144], [9.014, 7.059, 19.197], [11.022, 4.642, 17.657], [9.074, 8.087, 22.824], [7.4, 8.159, 18.644], [7.32, 5.421, 21.723], [3.82, 5.422, 21.729], [5.541, 6.809, 18.981], [3.866, 2.937, 19.462], [2.072, 8.089, 22.829], [10.82, 1.542, 23.194], [8.043, 4.656, 15.722], [3.847, 5.611, 19.54], [7.142, 2.942, 19.254], [10.822, 5.424, 21.73], [9.075, 6.833, 21.242], [3.785, 9.414, 17.912], [10.69, 8.27, 19.173], [9.142, 5.913, 17.565], [9.072, 4.307, 21.437], [9.076, 9.556, 21.431], [2.321, 5.669, 17.592], [3.822, 6.794, 23.2], [5.23, 7.224, 14.068], [3.817, 1.54, 23.185], [2.071, 4.308, 21.442], [7.325, 6.791, 23.194], [5.105, 0.891, 15.891], [3.999, 9.798, 15.867], [5.567, 4.304, 21.432], [9.07, 2.835, 22.824], [10.819, 3.984, 23.256], [5.538, 1.729, 19.13], [7.297, 0.392, 19.584], [2.068, 6.836, 21.246], [9.907, 3.493, 14.027], [5.744, 0.924, 12.355], [9.405, 6.303, 15.653], [8.82, 9.274, 14.224], [3.745, 4.468, 15.622], [2.025, 0.217, 17.658], [3.822, 8.143, 19.538], [5.576, 10.55, 17.836], [9.236, 1.328, 14.861], [8.63, 1.501, 11.798], [7.224, 10.339, 15.976], [10.028, 8.207, 16.247], [6.656, 5.201, 13.856], [4.937, 7.723, 17.357], [7.352, 9.83, 17.859], [10.284, 7.18, 11.807], [3.361, 7.157, 15.478]]}, "run_times": ["melt and quench of 2 cells with the learned potential PET-MAD, 64 runs (161 atoms): 2,079 to 7,228 s each on 4 vCPUs (AMD EPYC, Intel Xeon).", "r²SCAN relaxation, 128 runs (161 atoms): 100 to 903 s each on 16 vCPUs (AMD EPYC, Intel Xeon).", "HSE06 single point, 4 runs (161 atoms): 386 to 603 s each on 16 vCPUs (AMD EPYC)."]}